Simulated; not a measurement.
{"formula": "SrGeO3", "space_group": "P2_1/c", "property": "orbital make-up of the electronic states", "method": {"name": "r²SCAN, with Löwdin's projections of the states", "program": "our DFT code", "known_error": "In our tests on 61 crystals, our DFT code and VASP agreed within 0.05 eV on a centre and 1 point on a share nine times in ten, but another choice of orbitals often changes a share by 10 to 60% of itself, and typically moves a centre by 0.1 eV, or by 0.3 for an early metal's d and 0.7 for a metal's p."}, "notes": ["Our DFT code projects the states on free atoms' orbitals, made orthogonal by Löwdin's method, and our own script averages over energy, so counts and shares are approximate.", "A shell's centre is the mean energy of the middle 80% of its filled states, over all its element's atoms, and its marks are the means around their 10% and 90% points. Its count includes its share of the bonds, so a formally empty shell has one too.", "What a shell has below the lowest energy that is counted, as in the 2s bands of N, O and F, is left out, so its count can be short.", "Energies are from the valence-band top, and states are counted down to −12 eV, or −17 for Ge 4s. A shell may have gaps between its marks, so its centre is a mean and needn't be a level. Weight in a distant band can pull a mark far out, and the centre too.", "The shares of the highest filled and the lowest empty state are means over any states that are degenerate with them. Those within 0.3 eV can differ, since a flatter band nearby can outweigh that state.", "The empty d shell of Sr is projected on for the shares, and not for the counts.", "The d shell of Sr is wide enough to take in part of the neighbours' states, so its weight in the filled states can be too high.", "The remaining notes are on the crystal's structure and ground state.", "The gap in r²SCAN is typically 20 to 30% too narrow, by our tests."], "caution": "Some of these results are doubtful; see the notes after them.", "values": {"filled_shells": {"Ge 4s": {"electrons_per_atom": 0.6, "centre_eV": -6.37, "lower_mark_eV": -7.7, "upper_mark_eV": -4.8}, "Ge 4p": {"electrons_per_atom": 1.0, "centre_eV": -3.27, "lower_mark_eV": -4.4, "upper_mark_eV": -1.4}, "O 2p": {"electrons_per_atom": 5.1, "centre_eV": -1.68, "lower_mark_eV": -4.7, "upper_mark_eV": -0.2}}, "shares_within_0.3_eV_of_the_valence_band_top_percent": {"O 2p": 96, "Sr 4d": 2, "Ge 4p": 1, "the rest": 2}, "shares_within_0.3_eV_of_the_conduction_band_bottom_percent": {"Ge 4s": 18, "O 2p": 15, "Sr 4d": 1, "Ge 4p": 1, "the rest": 66}, "shares_of_the_highest_filled_state_percent": {"O 2p": 97, "Sr 4d": 1, "Ge 4p": 1, "the rest": 1}, "shares_of_the_lowest_empty_state_percent": {"Ge 4s": 17, "O 2p": 12, "the rest": 71}}, "structure": {"cell": {"a": 5.76, "b": 7.139, "c": 8.51, "beta": 122.1}, "sites": [["Sr", "4e", 0.1203, 0.0724, 0.3681], ["Ge", "4e", 0.3776, 0.581, 0.5852], ["O", "4e", 0.1057, 0.7317, 0.4599], ["O", "4e", 0.3066, 0.1094, 0.917], ["O", "4e", 0.4721, 0.5191, 0.805]], "relaxed_in": "r²SCAN", "starting_structure": "a calculated one from the Open Quantum Materials Database"}, "ground_state": {"method": "r²SCAN", "program": "our DFT code", "energy_above_hull_meV_per_atom": 91, "magnetic_order": "none"}, "notes_on_the_results": {"notes": ["The rest of the states lies in shells that aren't named, such as most elements' outer s, or in no orbital, as between the atoms. At the conduction-band bottom it is so large that the named shells are a poor description. Most metals' empty p shells aren't projected on, so their neighbours' counts and shares take in part of that weight.", "The remaining notes are on the crystal's structure and ground state.", "The crystal lies 91 meV per atom above another structure of this formula, a measured one (COD 1530475) in space group P-1."]}, "run_times": {"this_property": ["Our DFT code, r²SCAN single point with density of states, 2 runs (20 atoms, 80 k-points, 640-point k-mesh for the density of states): 37 to 44 s each on 16 vCPUs.", "Of these, the runs added for the analysis of the shells (methods run: r²SCAN) used 9.9 vCPU-minutes.", "Of these, the runs added for the analysis of the band edges (methods run: r²SCAN) used 12 vCPU-minutes.", "A calculation may also rest on runs that weren't added for it."]}}